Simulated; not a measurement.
{"formula": "MgHfPd4Zn2", "space_group": "P4/mmm", "property": "Bader charges", "method": {"name": "r²SCAN, with Bader's analysis of the density", "program": "our DFT code", "known_error": "In our tests on over 100 crystals, our DFT code's and VASP's mean charges of an element differed by 0.01 e in the median, and by about 0.3 e at most, in perchlorates, where our DFT code's match a calculation with all the electrons."}, "notes": ["Sites are numbered by element in the order of the structure's list, and are given only where an element's atoms differ by 0.05 e or more.", "A Bader charge is not an oxidation state: in a salt it's usually smaller, and in an alloy it also counts how the atoms share the space.", "Our own script averages the atoms' charges, and gives any maximum of the density on a bond between two like atoms of a non-metal or metalloid to those atoms.", "Electrons between the atoms, as in an electride, count as an atom's unless the density has a maximum there.", "The values leave out spin–orbit coupling."], "values": {"mean_charges_e": {"Mg": 1.6, "Hf": 1.78, "Pd": -0.97, "Zn": 0.25}, "charges_of_unlike_sites_e": {"Zn1": 0.28, "Zn2": 0.22}, "mean_basin_volumes_Å3": {"Mg": 5.3, "Hf": 12.6, "Pd": 19.9, "Zn": 12.9}}, "structure": {"cell": {"a": 4.549, "c": 5.95}, "sites": [["Mg", "1a", 0, 0, 0], ["Hf", "1d", 0.5, 0.5, 0.5], ["Pd", "4i", 0, 0.5, 0.2449], ["Zn", "1b", 0, 0, 0.5], ["Zn", "1c", 0.5, 0.5, 0]], "relaxed_in": "r²SCAN", "starting_structure": "a calculated one from the Open Quantum Materials Database"}, "ground_state": {"method": "r²SCAN", "program": "our DFT code", "energy_above_hull_meV_per_atom": 14, "magnetic_order": "none"}, "run_times": {"this_property": ["Our DFT code, r²SCAN single point with Bader charges (8 atoms, 720 k-points): 30 s on 4 vCPUs (AMD EPYC)."]}}